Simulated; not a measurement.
{"formula": "La2Ni3InSi4", "space_group": "P-4m2", "property": "electric field gradients and quadrupole couplings", "method": {"name": "r²SCAN", "program": "our DFT code", "known_error": "In our tests on 74 crystals, 83 quadrupole couplings of various elements lay typically 10% from the measured ones, and within 25% four times in five, though small ones can be far off."}, "notes": ["The gradients are for atoms at rest. Vzz is the tensor's principal value of largest size. A coupling is the size of eQVzz/h, for the isotope's tabulated quadrupole moment Q (Stone, IAEA, INDC(NDS)-0833, 2021). A site's number counts its element's sites in the structure's order.", "Spin–orbit coupling is left out, which can move the gradients at and beside In. In our tests it moved some heavy elements' by next to nothing, and Bi's in Bi₂Se₃ by over half."], "caution": "Some of these results are doubtful; see the notes after them.", "values": {"sites": {"La": {"Vzz_1e21_V_per_m2": 6.54, "asymmetry": 0.58, "isotope": "139La", "quadrupole_coupling_size_MHz": 32.6, "highest_NQR_line_MHz": 6.74}, "Ni1": {"Vzz_1e21_V_per_m2": -0.44, "asymmetry": 0.0, "isotope": "61Ni", "quadrupole_coupling_size_MHz": 1.71, "highest_NQR_line_MHz": 0.856}, "Ni2": {"Vzz_1e21_V_per_m2": 0.72, "asymmetry": 0.85, "isotope": "61Ni", "quadrupole_coupling_size_MHz": 2.82, "highest_NQR_line_MHz": 1.57}, "In": {"Vzz_1e21_V_per_m2": -5.89, "asymmetry": 0.0, "Vzz_axis": "along c", "isotope": "115In", "quadrupole_coupling_size_MHz": 110, "highest_NQR_line_MHz": 18.3}, "Si1": {"Vzz_1e21_V_per_m2": -3.78, "asymmetry": 0.0}, "Si2": {"Vzz_1e21_V_per_m2": -4.07, "asymmetry": 0.0}, "Si3": {"Vzz_1e21_V_per_m2": 0.86, "asymmetry": 0.82}}}, "structure": {"cell": {"a": 4.144, "c": 10.112}, "sites": [["La", "2g", 0, 0.5, 0.2666], ["Ni", "1a", 0, 0, 0], ["Ni", "2g", 0, 0.5, 0.6113], ["In", "1b", 0.5, 0.5, 0], ["Si", "1c", 0.5, 0.5, 0.5], ["Si", "1d", 0, 0, 0.5], ["Si", "2g", 0, 0.5, 0.8441]], "relaxed_in": "r²SCAN", "starting_structure": "a guess, made by putting other elements into a known structure and scaling its cell"}, "ground_state": {"method": "r²SCAN", "program": "our DFT code", "energy_above_hull_meV_per_atom": 57, "magnetic_order": "none"}, "notes_on_the_results": {"notes": ["By Löwdin's projections, In's p orbital along the axis of Vzz holds 0.77 electrons, and the two across it 0.76 each on average. These counts move charge from anions to cations, so they compare only between sites with like neighbours, and to about 0.03 electron. In our tests an imbalance of under 0.2 electron followed the gradient poorly.", "The gradient at Ni1 and Ni2 is less sure than the known error says. In our repeats of gradients over 0.3 × 10²¹ V/m² that passed our other checks, our DFT code's and VASP's sizes differed by over a quarter at 17 of 48 sites of Ni and 12 of 44 of Ir, against 4% of all others.", "At La, Ni1, Ni2, Si1, Si2 and Si3, a coarser mesh of k-points may change the gradient by up to a quarter, or by 0.04 × 10²¹ V/m² where it is small.", "Where the asymmetry is near 1, Vzz's sign and axis say little."]}, "run_times": {"this_property": ["Our DFT code, r²SCAN single point with electric field gradients, 2 runs (10 atoms): 26 s (2,250 k-points) and 29 s (1,152 k-points) on 16 vCPUs.", "Our DFT code, r²SCAN single point (10 atoms, 486 k-points): 35 s on 4 vCPUs (AMD EPYC).", "Together these used 17 vCPU-minutes."]}}